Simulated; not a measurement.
{"property": "adsorption energy", "adsorbate": "SiH4", "adsorbate_name": "silane", "adsorbate_formula": "H4Si", "surface": "bare cubic TaN(100), distorted", "series": ["Adsorption of the hydrides of Si, P, S and Cl on bare cubic TaN(100), distorted, changing the element", "Adsorption of the chlorosilanes on bare cubic TaN(100), distorted, changing the number of Cl", "Adsorption of the dimethylaminosilanes on bare cubic TaN(100), distorted, changing the number of amino groups", "Adsorption of SiHx on bare cubic TaN(100), distorted, changing the number of H", "Adsorption of the compounds SiX4 on bare cubic TaN(100), distorted, changing the ligands", "Adsorption of SiH4 on the bare (100) faces of cubic nitrides and carbides, changing the compound"], "definition": "The energy of the slab with one adsorbate, less those of the relaxed clean slab and the free adsorbate, so that a negative one means binding. It has no zero-point, thermal or spin–orbit term.", "method": "Plane-wave PAW DFT, with a dipole correction and Gaussian smearing of 0.2 eV, extrapolated to none. r²SCAN+rVV10 relaxed the slabs at a cutoff of 570 eV with a Γ-centred 3×3 mesh. rev-vdW-DF2, vdW-DF2 and RPBE each relaxed the lowest structure and its references again, with no search of its own (so a looser form may be lower in it) and with the slab scaled to its own lattice, at 510 eV (570 for vdW-DF2). The free adsorbate is in a box, at Γ with 0.01 eV of smearing. The DFT code's cutoffs are the middle of a smooth edge, and its single points have its search for lower electronic states. The slab's runs have no spin.", "slab": "The slab was cut from the bulk crystal, with 3 atomic layers. The lowest is held at the bulk's places. The best arrangements from annealing with the learned potential PET-MAD-S were at most 0.01 eV lower in DFT. Its cell has 48 Ta and 48 N, and one adsorbate on one side, which is 0.65 per nm².", "search": "The learned potential PET-MAD with D3 and another learned potential proposed poses from 208 starts and 72 further moves. DFT took a few steps in 11 trials, and went on to relax 3. The search was for the whole molecule, and didn't look for its reactions, whose products may lie much lower. Starts were put in contact, so a barrier may lie between the gas and a structure here.", "known_errors": "Against 5 measured energies of small molecules on RuO₂, IrO₂ and TiN, r²SCAN+rVV10 failed our check. It missed them by 0.47 eV on average (41% of their mean), mostly binding too strongly. The other methods' errors in the energies were 31% in rev-vdW-DF2, 17% in vdW-DF2 and 36% in RPBE. None of those adsorbates had Si. Against the RPA on its own structures, on Cu, Ru, Mo and TiN, r²SCAN+rVV10 bound molecules more strongly by 0.42 eV on average (44%, in 38 cases), and atoms and radicals by 0.45 eV (12%, in 17). rev-vdW-DF2 did so by 21% and 13%. In 70 random cases, two searches that were at least as thorough as this one differed by over 0.05 eV in five (by up to 1.2 eV, or about 50%), and in a sixth only one of them found a minimum with the molecule whole. So a lower structure is missed in a few per cent or more. In 25 cases, 1.3 to 2 times the area moved the energy by 0.02 eV on average (1%), and 0.19 at most. On ten metallic faces two more held layers moved CO's and O's energies by 0.06 eV on average (2%), and by 0.13 at most. ", "notes": ["Real cubic TaN has vacancies. This perfect, thin slab distorts, which lifts one top N in four and lowers the energy by about 0.17 eV for each top Ta. That pattern is this cell's, not a measured one, and an adsorbate can change it.", "The energies here count from a higher, metastable form."], "doubts": ["Some of these results are doubtful; see the notes after them."], "adsorption_energy_eV": {"r²SCAN+rVV10": -1.23, "rev-vdW-DF2": null, "RPBE": -0.26}, "why_null": {"rev-vdW-DF2": "It didn't keep this form in that functional. It is split into Si (bonded to the surface's N) and 4 × H (bonded to the surface's Ta). Within the adsorbate 4 Si–H bonds opened."}, "lower_product_from_another_start": {"about": "So in r²SCAN+rVV10 the whole adsorbate is at best metastable. The barrier to this wasn't calculated and may be high, and other products may lie lower.", "binding": "It is split into SiH2 (bonded to the surface's N and Ta) and 2 × H (bonded to the surface's Ta). Within the adsorbate 2 Si–H bonds opened.", "energy_from_the_same_zero_eV": {"r²SCAN+rVV10": -1.59, "rev-vdW-DF2": null, "vdW-DF2": -0.81, "RPBE": null}, "why_null": {"rev-vdW-DF2": "It didn't keep this form in that functional. It is split into Si (bonded to the surface's N) and 4 × H (bonded to the surface's Ta). Within the adsorbate 4 Si–H bonds opened.", "RPBE": "It didn't keep this form in that functional. It is split into Si (bonded to the surface's N) and 4 × H (bonded to the surface's Ta). Within the adsorbate 4 Si–H bonds opened."}}, "log10_of_the_desorption_rate_per_s": {"about": "Only an estimate, which takes the binding energy for the barrier. Its prefactor of 1e15 per second is assumed, and could be off by two or three powers of ten. Each 0.1 eV of error in the energy is about another, and r²SCAN+rVV10 mostly binds too strongly, so the true rate is probably higher, and may lie outside the range. A reaction may come first.", "150 °C": {"r²SCAN+rVV10": 0, "range_over_the_functionals": [0, 12]}, "300 °C": {"r²SCAN+rVV10": 4, "range_over_the_functionals": [4, 13]}}, "in_r²SCAN+rVV10": {"geometry": {"about": "A bond here is a distance within 0.4 Å of the sum of two covalent radii, or 0.3 Å with H.", "binding": "Its Si is bonded to 1 N of the surface; 2 of its H are each bonded to 1 Ta of the surface.", "bonds_to_the_surface": {"adsorbate Si (which had bonds to 4 H) to surface N (which had bonds to 5 Ta)": {"ang": [1.74], "bond_index_ICOBI": [0.79]}, "adsorbate H (which had bonds to 1 Si) to surface Ta (which had 5 N among its neighbours)": {"ang": [1.97, 1.99], "bond_index_ICOBI": [0.31, 0.28]}}, "height_of_its_lowest_Si_over_the_outermost_N_ang": 1.73, "its_most_changed_bonds_free_and_adsorbed_ang": {"Si–H": [[1.481, 1.698], [1.481, 1.688], [1.481, 1.533], [1.481, 1.496]]}, "largest_move_in_the_slab_but_for_H_ang": {"N": 0.64}, "shortest_distance_to_its_periodic_images_ang": 10.16}, "parts_of_the_energy_eV": {"straining_the_slab": 0.47, "straining_the_adsorbate": 3.11, "joining_the_two_in_those_shapes": -4.81}, "rVV10's_term_within_the_whole_eV": -0.3, "bader_charges_e": {"net_on_the_adsorbate's_atoms": 0.15, "at_its_closest_bonds_before_and_after": {"adsorbate Si (which had bonds to 4 H)": [2.77, 2.83], "surface N (which had bonds to 5 Ta)": [-1.76, -2.08], "adsorbate H (which had bonds to 1 Si)": [-0.69, -0.65], "surface Ta (which had 5 N among its neighbours)": [1.81, 1.85]}}, "dipole_of_the_free_adsorbate_debye": 0.0, "work_function_clean_and_covered_eV": [3.35, 3.4], "d_band_centre_of_the_clean_site_from_the_fermi_level_eV": {"Ta": 0.54}, "vibrations": {"about": "Harmonic and unscaled. The slab is fixed but for atoms bonded to the adsorbate (unless 6.5 or more times as heavy as their partner), so some modes are partly the slab's. The zero-point change is with all of it fixed. The adsorbed list has only modes with over 12% of their kinetic energy on the adsorbate, so it may lack the Si–N stretching against the surface, in which mostly the slab's lighter atom moves. Modes against the surface are rough, and those under 100 cm⁻¹ aren't listed.", "free_per_cm": [2243, 2243, 2242, 2233, 977, 977, 908, 907, 907], "adsorbed_per_cm": [2118, 1916, 1411, 1353, 1302, 1290, 1032, 885, 816, 620, 619, 546, 430, 425, 280, 252, 231, 137], "change_of_zero_point_energy_on_adsorption_eV": 0.04}, "other_relaxed_structures": [{"binding": "Its Si is bonded to 2 Ta of the surface; 2 of its H are each bonded to 1 Ta of the surface.", "closest_bonds": ["adsorbate Si (which had bonds to 4 H) to surface Ta (which had 5 N among its neighbours), 2.65 Å", "adsorbate Si (which had bonds to 4 H) to surface Ta (which had 5 N among its neighbours), 2.65 Å"], "energy_from_the_same_zero_eV": -1.12}], "structure": {"about": "In Å, from the slab's nearest atom, with z along the outward normal.", "cell_ang": [[12.409, 0.0, 0.0], [0.0, 12.409, 0.0], [0.0, 0.0, 22.0]], "adsorbate": ["Si -0.10 -0.09 1.73", "H 0.76 0.76 2.61", "H -1.16 -1.13 2.11", "H 1.08 -1.30 1.79", "H -1.29 1.12 1.77"], "nearest_atoms_of_the_slab": ["N 0.00 0.00 0.00", "Ta -1.71 1.60 -0.08", "Ta 1.66 -1.68 -0.08", "Ta -1.77 -1.74 -0.10", "N -3.20 -0.04 0.16", "N -0.03 -3.14 0.03", "N 3.06 0.03 0.17", "N 0.00 3.12 0.04", "N -3.13 3.12 0.44", "Ta 1.73 1.73 -0.10", "N 3.16 -3.14 0.41", "N -3.16 -3.17 0.64", "Ta 1.63 -4.58 -0.13", "Ta -4.58 1.62 -0.13"]}}, "as_the_other_functionals_relaxed_it": {"vdW-DF2": {"lattice_longer_by_percent": 2.9, "binding": "2 of its H are each bonded to 1 Ta of the surface; its Si is bonded to 1 N of the surface. Within the slab 1 Ta–N bond opened and 2 Ta–N bonds formed.", "bond_from_its_H_to_Ta_ang": 1.94}, "RPBE": {"lattice_longer_by_percent": 1.2, "bond_from_its_Si_to_N_ang": 1.76}}, "orbital_levels_from_the_vacuum_eV": {"about": "An empty level within 1.2 eV of the vacuum is left out.", "r²SCAN+rVV10": {"free_adsorbate": {"highest_filled": -8.83}}}, "notes_on_the_results": {"doubts": ["An atom of the slab more than 5 Å from the adsorbate moved by 0.6 Å, so the value may depend on the size of the cell."]}, "runs_below": "They are those on the slab with its adsorbate, and any that ran out of memory. The references' had like inputs, and are left out with their warnings. The first steps were stopped after six on purpose, which the DFT code can call a failure.", "run_times": ["run in the DFT code that needed more memory, 18 runs: 115 to 436 s each on 8 vCPUs (AMD EPYC).", "relaxations with a learned potential, and not DFT, 2 runs (101 atoms): 1 to 17 s each on one shared H100.", "anneals by molecular dynamics, and relaxations with a learned potential, and not DFT (101 atoms): 13 s on one shared H100.", "search for poses with the learned potential PET-MAD-S 1.6.0 and D3 (101 atoms): 580 s on 16 vCPUs (Intel Xeon).", "r²SCAN+rVV10 first steps from several poses in the DFT code, 4 runs (101 atoms): 255 to 1,267 s each on 16 vCPUs (AMD EPYC).", "r²SCAN+rVV10 relaxation, 3 runs (101 atoms): 230 to 332 s each on 16 vCPUs (AMD EPYC).", "r²SCAN+rVV10 forces at displaced structures, for vibrations, in the DFT code (101 atoms): 3,413 s on 16 vCPUs (AMD EPYC).", "r²SCAN+rVV10 single point, 3 runs (101 atoms): 243 to 566 s each on 16 vCPUs (AMD EPYC).", "rev-vdW-DF2 relaxation, 2 runs (101 atoms): 246 to 483 s each on 16 vCPUs (AMD EPYC).", "rev-vdW-DF2 single point, 2 runs (101 atoms): 82 to 84 s each on 16 vCPUs (AMD EPYC).", "vdW-DF2 relaxation, 2 runs (101 atoms): 368 to 594 s each on 16 vCPUs (AMD EPYC).", "vdW-DF2 single point, 2 runs (101 atoms): 92 to 100 s each on 16 vCPUs (AMD EPYC).", "RPBE relaxation, 2 runs (101 atoms): 527 to 733 s each on 8 vCPUs (AMD EPYC).", "RPBE single point, 2 runs (101 atoms): 74 s each on 16 vCPUs (AMD EPYC)."]}